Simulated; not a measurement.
{"material": "amorphous Ge₅Se₈₅Te₁₀", "nominal_atomic_percent": {"Ge": 5.0, "Se": 85.0, "Te": 10.0}, "how_its_cells_were_made": "A learned potential (a NEP) cooled 6 melts of about 100 atoms (starting temperature 1200 K) at 0.7 K/ps, under 0.3 GPa, and another, PET-MAD, annealed them. VASP, in r²SCAN+rVV10 without spin, then relaxed each glass's atoms and volume at 0 K. The melts were cooled under a load, which was chosen to bring six trial glasses near their measured densities. So fast a quench leaves more disorder than a real glass has, and the composition may really crystallise or unmix.", "cell": "Number 6 of 6. One cell's values scatter about the glass's.", "atoms_in_the_cell": {"Ge": 5, "Se": 85, "Te": 10}, "structure": {"method": "A learned potential's quench, last relaxed in r²SCAN+rVV10 by our DFT code.", "cubic_cell_side_angstrom": 14.694, "positions_angstrom": {"Ge": [[0.33, 13.84, 11.15], [7.59, 10.35, 8.79], [10.43, 4.8, 10.68], [7.42, 3.72, 12.14], [2.88, 0.02, 8.71]], "Se": [[5.4, 1.21, 11.05], [3.28, 13.49, 1.69], [5.89, 14.32, 3.61], [1.9, 4.31, 2.04], [8.26, 1.47, 6.14], [3.67, 12.92, 12.1], [11.93, 0.99, 1.4], [7.68, 13.28, 14.23], [12.84, 0.36, 4.76], [2.73, 3.82, 8.75], [13.53, 13.12, 9.45], [10.62, 2.67, 11.72], [6.51, 12.5, 9.05], [14.38, 12.27, 1.42], [10.26, 11.22, 12.54], [12.22, 11.4, 3.96], [9.68, 10.61, 7.8], [2.5, 12.46, 5.1], [2.47, 4.92, 14.48], [10.28, 4.42, 4.79], [12.38, 3.92, 0.24], [8.47, 13.75, 9.0], [9.17, 13.32, 12.46], [13.79, 3.5, 13.0], [5.71, 6.63, 13.63], [10.31, 4.57, 8.31], [6.8, 5.73, 4.69], [12.06, 8.03, 8.17], [8.92, 13.98, 6.69], [2.41, 8.85, 13.8], [13.42, 12.95, 5.41], [12.62, 11.43, 12.74], [8.66, 6.62, 2.28], [0.35, 3.24, 5.55], [5.04, 10.55, 3.74], [3.86, 4.39, 3.25], [13.98, 4.74, 4.07], [2.8, 8.89, 6.25], [11.26, 13.48, 0.94], [2.68, 6.16, 11.62], [1.39, 9.62, 7.96], [9.77, 8.65, 5.43], [0.38, 1.7, 13.78], [12.17, 5.82, 5.09], [1.65, 12.9, 0.17], [9.8, 4.45, 2.52], [12.71, 9.44, 9.8], [7.73, 9.41, 10.97], [14.07, 6.65, 7.61], [1.33, 4.6, 10.48], [1.75, 9.52, 2.51], [7.83, 3.56, 14.49], [1.61, 11.84, 11.48], [6.39, 1.05, 1.76], [8.43, 5.82, 11.47], [11.6, 1.21, 7.91], [7.13, 9.72, 3.11], [4.76, 11.13, 13.11], [5.35, 7.28, 8.77], [3.07, 12.33, 8.65], [8.47, 1.93, 11.01], [8.48, 0.16, 1.19], [12.53, 5.83, 11.15], [5.08, 3.46, 11.7], [4.29, 12.36, 6.61], [10.22, 8.27, 3.2], [0.94, 7.54, 9.03], [6.2, 8.98, 7.35], [13.53, 10.53, 0.11], [6.21, 4.46, 6.61], [2.28, 0.1, 4.96], [13.79, 14.55, 13.08], [1.78, 0.94, 10.63], [7.15, 8.39, 14.41], [12.2, 6.25, 0.27], [12.37, 3.44, 8.09], [3.42, 8.42, 1.15], [5.08, 1.05, 8.7], [11.86, 0.03, 9.91], [6.01, 4.92, 0.52], [1.28, 0.61, 7.03], [13.89, 0.84, 2.67], [9.16, 7.32, 14.66], [6.98, 5.59, 8.49], [4.94, 11.83, 1.68]], "Te": [[14.15, 7.42, 1.47], [4.62, 6.81, 3.99], [2.33, 4.68, 6.42], [8.26, 10.75, 5.37], [12.26, 8.15, 12.1], [1.22, 7.94, 4.45], [0.85, 6.75, 13.67], [5.23, 9.29, 11.32], [10.18, 12.57, 3.13], [5.78, 1.28, 5.5]]}}, "density": {"method": "The volume that VASP's r²SCAN+rVV10 gave after the learned potential's quench.", "known_error": "It was about 4% under the measured density in 32 chalcogenide glasses and films.", "g_per_cm3": 4.37}, "thermal_conductivity": {"method": "Calculated by the harmonic theory of Allen and Feldman, in r²SCAN+rVV10 without spin, by our plane-wave PAW DFT code. That relaxed the cell's atoms again at its volume, to 0.003 eV/Å, and found its force constants by perturbation theory, at 300 eV and Γ. They were interpolated to 4×4×4 wavevectors, with the long-ranged forces of the Born charges. A mode's diffusivity sums its couplings to the others by the heat flux, and we gave that sum's delta function a Gaussian's standard deviation of 0.33 meV, which is four spacings of the lower half of the modes. The modes have Bose–Einstein statistics, and the structure is frozen at every temperature. Anharmonicity, the long free paths of sound waves, any electrons' heat and a film's interfaces are left out.", "known_error": "It usually reads low, and it failed its check on changes. For about 35 chalcogenide glasses and films at room temperature, it gave a median of about 0.75 of the measured value, and 0.6 to 1.15 for eight in ten. Most bulk selenides read about 0.7, as did Ge₂Sb₂Te₅, the best-measured film, while one laboratory's films and two Te-rich glasses mostly read high. It followed the changes among bulk Ge–Ga–Se glasses, but among like tellurides it did worse than assuming none. Other temperatures are unchecked, and many such glasses soften or crystallise below 600 K.", "at_300_k_w_per_m_k": 0.123, "along_x_y_and_z_at_300_k_w_per_m_k": [0.119, 0.106, 0.144], "by_temperature_w_per_m_k": {"100 K": 0.115, "150 K": 0.12, "200 K": 0.122, "250 K": 0.122, "300 K": 0.123, "400 K": 0.123, "500 K": 0.124, "600 K": 0.124}}, "dielectric_response": {"method": "Perturbation theory in r²SCAN+rVV10 by our DFT code, on one shifted k-point, with the ions' part from the harmonic modes at Γ. One soft mode can dominate that part in a cell.", "known_error": "These weren't checked against measurements, and defect levels in a quenched cell's gap can inflate them. In 99 chalcogenide cells the electronic constant was a median 6% above that of a method in VASP, and the static one 9%.", "electronic_dielectric_constant": 8.39, "static_dielectric_constant": 11.1, "mean_born_charges_e": {"Ge": 2.57, "Se": -0.25, "Te": 0.84}}, "run_times": ["r²SCAN+rVV10 relaxation, perturbation theory with a field and Allen–Feldman sums in our DFT code (100 atoms): 1,316 s on 16 vCPUs (AMD EPYC)."]}